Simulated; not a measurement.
{"formula": "CaMg3(CO3)4", "space_group": "R32", "property": "refractive index and optical absorption", "method": {"name": "r²SCAN by independent particles, moved to HSE06's gap, without excitons, local fields, phonons or spin–orbit coupling", "program": "dft", "known_error": "In our tests on 54 crystals with direct gaps over 1.2 eV, it missed the refractive index measured below the gap by 3% on average, while Abbe numbers were about a quarter too high, and absorption near the edge was often only half the measured."}, "notes": ["Local fields, which are strong in a molecule or a molecular ion, would lower the index most along its bonds, and can halve the birefringence, though they hardly changed a carbonate's.", "The onsets share the error of HSE06's gap. In our tests on 19 crystals other than halides to which it gave over 6 eV, HSE06 missed the measured gap, mostly an edge of absorption, by 0.65 eV on average, and was usually too narrow.", "Coordinates of k are in the reciprocal axes of the conventional cell.", "The remaining notes are on the crystal's structure and ground state.", "The gap in r²SCAN is typically 20 to 30% too narrow, by our tests."], "structure": {"cell": {"a": 9.506, "c": 7.773}, "sites": [["Ca", "3a", 0, 0, 0], ["Mg", "9d", 0.5439, 0, 0], ["C", "3b", 0, 0, 0.5], ["C", "9e", 0.4553, 0, 0.5], ["O", "9e", 0.5909, 0, 0.5], ["O", "9e", 0.8649, 0, 0.5], ["O", "18f", 0.0106, 0.2088, 0.1826]], "relaxed_in": "r²SCAN", "starting_structure": "a measured one from the Crystallography Open Database"}, "values": {"refractive_index_at_long_wavelengths": 1.63, "electronic_permittivity": 2.64, "refractive_index_at_589_nm": 1.64, "refractive_index_at_589_nm_by_polarisation": {"across c": 1.7, "along c": 1.52}, "birefringence_at_long_wavelengths": 0.172, "birefringence_at_589_nm": 0.18, "abbe_number": 71, "onset_of_direct_absorption_at_1_per_μm_eV": 7.26, "onset_above_band_gap_eV": 0.23, "onset_of_direct_absorption_at_10_per_μm_eV": 8.18, "direct_absorption_at_589_nm_per_μm": 0, "efficiency_of_an_ideal_solar_cell_0.5_μm_thick_by_direct_absorption_percent": 0.0}, "measured": ["Measured: refractive index 1.615 (huntite, at 589 nm, single value for anisotropic crystal).", "Measured: refractive index 1.622 (huntite, at 589 nm, in the basal plane).", "Measured: refractive index 1.615 (huntite, at 589 nm, along c).", "Measured: refractive index 1.617 (huntite, at 589 nm, average index of fine-grained aggregate)."], "ground_state": {"method": "r²SCAN", "program": "dft", "energy_above_hull_meV_per_atom": 5, "magnetic_order": "none"}, "notes_on_the_results": {"notes": ["Every transition is moved up by 1.35 eV, which makes the least direct gap 7.05 eV, as in HSE06. That is also its band gap, to within 0.02 eV.", "The transition across r²SCAN's least direct gap, at a point near k = (0, 0.01, 0.7), is forbidden or nearly so: its Kane energy 2|p|²/m is under 0.01 eV. The first transition at that point whose mean Kane energy is 1 eV or more lies 1.20 eV higher.", "Some polarisation reaches 1 per μm at 7.24 eV, and at 7.69 eV all of them do, a spread of 0.45 eV. By axis, it is first reached at 7.24 eV across c and 7.69 eV along c.", "Up to 14 eV, the mean ε₂, smoothed, has peaks of 3.5 at 9.2 eV, 2.7 at 10.3 eV and 1.5 at 12.3 eV."]}, "run_times": {"this_property": ["HSE06 single point with band energies (20 atoms, 3×3×3 k-mesh, bands at 4 k-points): 30 s on 16 vCPUs (AMD EPYC).", "r²SCAN single point with independent-particle optics, 2 runs (20 atoms, 100 k-points): 11 s (1 k-point for the optics, 41 empty bands) and 3.0 min (58 empty bands) on 4 vCPUs.", "Together these used 21 vCPU-minutes."]}}